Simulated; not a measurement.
{"material": "AgMg(110) on VSi-ended V₃Si(001) (A15 structure)", "family": "metal films on silicides and a germanide", "design": {"metal": "AgMg(110)", "substrate": "V3Si(001):VSi"}, "interface": "AgMg(110) on VSi-ended V₃Si(001) (A15 structure)", "metal_structure": "caesium chloride", "model": "A clean film on a clean face, at 0 K. It is strained to a common cell with at least six of its atoms to a layer, and never to a smaller one or a multiple of that, even where the two lattices match, so it usually meets the face at many different sites. The work of adhesion is the work to part them, or twice the metal's surface energy if that is less. The contact angle follows from it by the Young–Dupré equation.", "method": "r²SCAN+rVV10 with PAW at 450 eV, in the DFT code. The learned potential PET-MAD searched for the face's reconstruction and the film's placing, and DFT relaxed the lowest that it found, with the ceramic's lower half held and the film's outer layers rigid. There is no dipole correction. Each material's crystal and surface energy, and an insulator's band edges, were calculated once beforehand, and aren't among this design's timed runs.", "check_against_measurements": {"summary": "No measurement of wetting was found for these crystals, so the values are unchecked. On insulating oxides and halides, the same method's changes were 0.73 J/m² off, against 0.84 for predicting none.", "properties": {}}, "warnings": ["This face's ending names its highest atoms, or an ionic crystal's highest cation, which needn't make up its whole outer plane.", "The film is perfectly ordered, and none of its elements is let gather at a face. Its contact angle is only formal."], "work_of_adhesion_J_per_m2": 2.18, "work_to_part_J_per_m2": 2.61, "work_to_part_before_sides_relax_J_per_m2": 2.83, "work_to_part_by_PET_MAD_J_per_m2": 2.27, "given_back_as_sides_relax_J_per_m2": {"film": 0.09, "ceramic": 0.13}, "contact_angle_degrees": 0, "metal_surface_energy_J_per_m2": 1.09, "ceramic_surface_energy_mean_of_both_faces_J_per_m2": 2.97, "first_layer_above_highest_ceramic_atom_angstrom": 2.31, "first_layer_to_nearest_ceramic_atom": {"Ag–V": {"least_angstrom": 2.67, "mean_angstrom": 2.71, "film_atoms": 7, "film_atoms_near_the_least": 7, "near_means_within_angstrom": 0.35}, "Ag–Si": {"least_angstrom": 3.51, "mean_angstrom": 3.83, "film_atoms": 7, "film_atoms_near_the_least": 3, "near_means_within_angstrom": 0.35}, "Mg–V": {"least_angstrom": 2.92, "mean_angstrom": 3.14, "film_atoms": 7, "film_atoms_near_the_least": 5, "near_means_within_angstrom": 0.35}, "Mg–Si": {"least_angstrom": 2.61, "mean_angstrom": 2.73, "film_atoms": 7, "film_atoms_near_the_least": 6, "near_means_within_angstrom": 0.35}}, "in_the_top_angstrom_of_a_cell_of_the_bare_face": "1 Si and 3 V", "area_angstrom2": 109.0, "film_principal_strains": [0.0143, 0.0041], "angle_as_laid_between_film_shortest_in_plane_bond_and_face_shortest_repeat_degrees": 35.5, "k_mesh": [5, 1, 1], "crystals": ["V₃Si is indexed in Pm-3n, with a = 4.668 Å, as DFT relaxed it. It started from the Crystallography Open Database's entry 2300555, which PET-MAD relaxed first.", "AgMg is indexed in Pm-3m, with a = 3.288 Å, as DFT relaxed it. It started from the Crystallography Open Database's entry 1509456, which PET-MAD relaxed first."], "structure_relaxed_by_PET_MAD": {"cell_angstrom": [[4.668, 0.0, 0.0], [0.0, 23.342, 0.0], [0.0, 0.0, 28.455]], "elements": ["V", "V", "V", "V", "V", "V", "V", "V", "V", "V", "Si", "Si", "Si", "Si", "Si", "V", "V", "V", "V", "V", "V", "V", "V", "V", "V", "V", "V", "V", "V", "V", "Si", "Si", "Si", "Si", "Si", "V", "V", "V", "V", "V", "V", "V", "V", "V", "V", "V", "V", "V", "V", "V", "Si", "Si", "Si", "Si", "Si", "V", "V", "V", "V", "V", "V", "V", "V", "V", "V", "V", "V", "V", "V", "V", "Si", "Si", "Si", "Si", "Si", "V", "V", "V", "V", "V", "Mg", "Mg", "Mg", "Mg", "Mg", "Mg", "Mg", "Ag", "Ag", "Ag", "Ag", "Ag", "Ag", "Ag", "Mg", "Mg", "Mg", "Mg", "Mg", "Mg", "Mg", "Ag", "Ag", "Ag", "Ag", "Ag", "Ag", "Ag", "Mg", "Mg", "Mg", "Mg", "Mg", "Mg", "Mg", "Ag", "Ag", "Ag", "Ag", "Ag", "Ag", "Ag", "Mg", "Mg", "Mg", "Mg", "Mg", "Mg", "Mg", "Ag", "Ag", "Ag", "Ag", "Ag", "Ag", "Ag"], "positions_angstrom": [[2.355, 19.89, 13.562], [2.342, 1.173, 13.646], [2.344, 5.876, 13.504], [2.347, 10.521, 13.631], [2.339, 15.201, 13.535], [2.338, 22.143, 13.533], [2.346, 3.489, 13.632], [2.343, 8.13, 13.504], [2.342, 12.832, 13.645], [2.354, 17.463, 13.564], [4.675, -0.026, 13.42], [4.679, 4.717, 13.454], [4.679, 9.291, 13.455], [4.676, 14.032, 13.42], [4.69, 18.676, 13.469], [4.677, 20.985, 12.525], [4.679, 2.35, 12.59], [4.678, 7.004, 12.49], [4.679, 11.656, 12.588], [4.677, 16.366, 12.528], [1.19, 0.006, 11.226], [1.188, 4.658, 11.233], [1.189, 9.347, 11.233], [1.19, 13.999, 11.226], [1.189, 18.673, 11.232], [3.493, 0.006, 11.229], [3.496, 4.658, 11.237], [3.497, 9.347, 11.238], [3.493, 13.999, 11.228], [3.498, 18.673, 11.243], [2.341, 21.007, 11.261], [2.341, 2.332, 11.316], [2.341, 7.002, 11.238], [2.341, 11.672, 11.314], [2.341, 16.34, 11.264], [0.007, 21.009, 10.125], [0.007, 2.335, 10.153], [0.008, 7.003, 10.109], [0.007, 11.672, 10.152], [0.008, 16.34, 10.126], [2.334, 19.841, 8.934], [2.334, 1.167, 8.934], [2.334, 5.836, 8.934], [2.334, 10.504, 8.934], [2.334, 15.172, 8.934], [2.334, 22.175, 8.934], [2.334, 3.501, 8.934], [2.334, 8.17, 8.934], [2.334, 12.838, 8.934], [2.334, 17.507, 8.934], [0.0, 0.0, 8.934], [0.0, 4.668, 8.934], [0.0, 9.337, 8.934], [0.0, 14.005, 8.934], [0.0, 18.674, 8.934], [4.668, 21.007, 7.685], [4.668, 2.334, 7.685], [4.668, 7.002, 7.685], [4.668, 11.671, 7.685], [4.668, 16.339, 7.685], [1.12, 0.0, 6.643], [1.12, 4.669, 6.643], [1.12, 9.337, 6.643], [1.12, 14.006, 6.643], [1.12, 18.674, 6.643], [3.548, 23.342, 6.643], [3.548, 4.668, 6.643], [3.548, 9.336, 6.643], [3.548, 14.005, 6.643], [3.548, 18.673, 6.643], [2.334, 21.008, 6.595], [2.334, 2.334, 6.595], [2.334, 7.002, 6.595], [2.334, 11.671, 6.595], [2.334, 16.339, 6.595], [0.0, 21.008, 5.5], [0.0, 2.334, 5.5], [0.0, 7.002, 5.5], [0.0, 11.671, 5.5], [0.0, 16.339, 5.5], [4.712, 16.803, 15.493], [4.713, 20.561, 15.49], [4.718, 23.761, 16.017], [4.716, 26.87, 15.818], [4.709, 30.354, 15.408], [4.716, 33.846, 15.808], [4.719, 36.958, 16.02], [2.394, 18.683, 16.135], [2.384, 22.001, 16.221], [2.38, 25.413, 16.243], [2.388, 28.64, 16.166], [2.389, 32.074, 16.164], [2.38, 35.3, 16.244], [2.384, 38.718, 16.225], [2.4, 17.057, 18.379], [2.4, 20.315, 18.376], [2.4, 23.679, 18.399], [2.4, 27.06, 18.415], [2.396, 30.358, 18.35], [2.4, 33.652, 18.413], [2.399, 37.035, 18.399], [4.729, 18.688, 17.999], [4.726, 21.946, 18.206], [4.727, 25.399, 18.278], [4.724, 28.735, 18.11], [4.726, 31.982, 18.104], [4.727, 35.315, 18.276], [4.724, 38.772, 18.206], [4.767, 17.018, 20.631], [4.767, 20.353, 20.631], [4.767, 23.688, 20.631], [4.767, 27.022, 20.631], [4.767, 30.357, 20.631], [4.767, 33.692, 20.631], [4.767, 37.026, 20.631], [2.433, 18.686, 20.631], [2.433, 22.02, 20.631], [2.433, 25.355, 20.631], [2.433, 28.69, 20.631], [2.433, 32.024, 20.631], [2.433, 35.359, 20.631], [2.433, 38.693, 20.631], [2.433, 17.018, 22.955], [2.433, 20.353, 22.955], [2.433, 23.688, 22.955], [2.433, 27.022, 22.955], [2.433, 30.357, 22.955], [2.433, 33.692, 22.955], [2.433, 37.026, 22.955], [4.767, 18.686, 22.955], [4.767, 22.02, 22.955], [4.767, 25.355, 22.955], [4.767, 28.69, 22.955], [4.767, 32.024, 22.955], [4.767, 35.359, 22.955], [4.767, 38.693, 22.955]]}, "structure_relaxed_by_DFT": {"cell_angstrom": [[4.668, 0.0, 0.0], [0.0, 23.342, 0.0], [0.0, 0.0, 28.455]], "elements": ["V", "V", "V", "V", "V", "V", "V", "V", "V", "V", "Si", "Si", "Si", "Si", "Si", "V", "V", "V", "V", "V", "V", "V", "V", "V", "V", "V", "V", "V", "V", "V", "Si", "Si", "Si", "Si", "Si", "V", "V", "V", "V", "V", "V", "V", "V", "V", "V", "V", "V", "V", "V", "V", "Si", "Si", "Si", "Si", "Si", "V", "V", "V", "V", "V", "V", "V", "V", "V", "V", "V", "V", "V", "V", "V", "Si", "Si", "Si", "Si", "Si", "V", "V", "V", "V", "V", "Mg", "Mg", "Mg", "Mg", "Mg", "Mg", "Mg", "Ag", "Ag", "Ag", "Ag", "Ag", "Ag", "Ag", "Mg", "Mg", "Mg", "Mg", "Mg", "Mg", "Mg", "Ag", "Ag", "Ag", "Ag", "Ag", "Ag", "Ag", "Mg", "Mg", "Mg", "Mg", "Mg", "Mg", "Mg", "Ag", "Ag", "Ag", "Ag", "Ag", "Ag", "Ag", "Mg", "Mg", "Mg", "Mg", "Mg", "Mg", "Mg", "Ag", "Ag", "Ag", "Ag", "Ag", "Ag", "Ag"], "positions_angstrom": [[2.346, 19.877, 13.559], [2.338, 1.158, 13.612], [2.341, 5.873, 13.512], [2.344, 10.505, 13.626], [2.336, 15.198, 13.544], [2.336, 22.145, 13.548], [2.343, 3.514, 13.624], [2.341, 8.135, 13.51], [2.338, 12.838, 13.613], [2.347, 17.479, 13.559], [4.671, -0.037, 13.385], [4.676, 4.725, 13.425], [4.676, 9.283, 13.427], [4.672, 14.039, 13.385], [4.685, 18.676, 13.455], [4.672, 20.983, 12.546], [4.673, 2.35, 12.634], [4.673, 7.005, 12.51], [4.673, 11.655, 12.629], [4.672, 16.365, 12.55], [1.177, 0.008, 11.219], [1.173, 4.656, 11.228], [1.173, 9.35, 11.228], [1.177, 13.998, 11.218], [1.171, 18.673, 11.231], [3.496, 0.009, 11.22], [3.502, 4.656, 11.231], [3.502, 9.35, 11.231], [3.496, 13.998, 11.219], [3.505, 18.673, 11.237], [2.337, 21.008, 11.252], [2.337, 2.336, 11.3], [2.338, 7.003, 11.23], [2.337, 11.67, 11.297], [2.337, 16.34, 11.254], [0.002, 21.008, 10.098], [0.002, 2.334, 10.122], [0.003, 7.003, 10.085], [0.002, 11.672, 10.121], [0.002, 16.34, 10.099], [2.334, 19.841, 8.934], [2.334, 1.167, 8.934], [2.334, 5.836, 8.934], [2.334, 10.504, 8.934], [2.334, 15.172, 8.934], [2.334, 22.175, 8.934], [2.334, 3.501, 8.934], [2.334, 8.17, 8.934], [2.334, 12.838, 8.934], [2.334, 17.507, 8.934], [0.0, 0.0, 8.934], [0.0, 4.668, 8.934], [0.0, 9.337, 8.934], [0.0, 14.005, 8.934], [0.0, 18.674, 8.934], [4.668, 21.007, 7.685], [4.668, 2.334, 7.685], [4.668, 7.002, 7.685], [4.668, 11.671, 7.685], [4.668, 16.339, 7.685], [1.12, 0.0, 6.643], [1.12, 4.669, 6.643], [1.12, 9.337, 6.643], [1.12, 14.006, 6.643], [1.12, 18.674, 6.643], [3.548, 23.342, 6.643], [3.548, 4.668, 6.643], [3.548, 9.336, 6.643], [3.548, 14.005, 6.643], [3.548, 18.673, 6.643], [2.334, 21.008, 6.595], [2.334, 2.334, 6.595], [2.334, 7.002, 6.595], [2.334, 11.671, 6.595], [2.334, 16.339, 6.595], [0.0, 21.008, 5.5], [0.0, 2.334, 5.5], [0.0, 7.002, 5.5], [0.0, 11.671, 5.5], [0.0, 16.339, 5.5], [4.7, 16.82, 15.51], [4.704, 20.549, 15.506], [4.712, 23.755, 15.956], [4.706, 26.878, 15.784], [4.697, 30.353, 15.425], [4.706, 33.842, 15.775], [4.711, 36.965, 15.961], [2.371, 18.682, 16.099], [2.374, 22.012, 16.211], [2.375, 25.402, 16.2], [2.372, 28.618, 16.135], [2.372, 32.097, 16.132], [2.374, 35.312, 16.203], [2.372, 38.711, 16.21], [2.389, 17.055, 18.369], [2.389, 20.319, 18.366], [2.391, 23.685, 18.392], [2.391, 27.057, 18.402], [2.39, 30.358, 18.322], [2.391, 33.658, 18.403], [2.39, 37.032, 18.391], [4.718, 18.687, 18.018], [4.719, 21.947, 18.163], [4.721, 25.394, 18.257], [4.72, 28.743, 18.077], [4.72, 31.974, 18.073], [4.721, 35.319, 18.256], [4.719, 38.77, 18.167], [4.742, 17.02, 20.631], [4.742, 20.354, 20.631], [4.742, 23.689, 20.631], [4.742, 27.024, 20.631], [4.742, 30.358, 20.631], [4.742, 33.693, 20.631], [4.742, 37.027, 20.631], [2.407, 18.687, 20.631], [2.407, 22.022, 20.631], [2.407, 25.356, 20.631], [2.407, 28.691, 20.631], [2.407, 32.026, 20.631], [2.407, 35.36, 20.631], [2.407, 38.695, 20.631], [2.407, 17.02, 22.956], [2.407, 20.354, 22.956], [2.407, 23.689, 22.956], [2.407, 27.024, 22.956], [2.407, 30.358, 22.956], [2.407, 33.693, 22.956], [2.407, 37.027, 22.956], [4.742, 18.687, 22.956], [4.742, 22.022, 22.956], [4.742, 25.356, 22.956], [4.742, 28.691, 22.956], [4.742, 32.026, 22.956], [4.742, 35.36, 22.956], [4.742, 38.695, 22.956]]}, "work_of_adhesion_is_capped": "The calculated work to part is larger than the metal's own work of cohesion, so the work of adhesion is the latter. The work to part is the interface's, and a margin of under about 0.1 J/m² doesn't settle which would break first.", "run_times": ["search of a film's placings with PET-MAD (136 atoms): 127 s on 16 vCPUs (Intel Xeon).", "r²SCAN+rVV10 relaxation of a slab, 5 runs (56 to 136 atoms): 30 to 338 s each on 16 vCPUs (AMD EPYC, Intel Xeon)."]}